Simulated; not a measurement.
{"series": "the reactions of one O vacancy (at O109, a vacancy of O) in a stack of amorphous Al₂O₃ on amorphous InGa₃Zn₂O₈, by the reagent", "what_changes": "the reagent", "about": "These values are gathered from the members' own records, and the series may have further members that aren't given here. A pair of members is compared in the methods that have both. The methods disagree on it if two put it in opposite orders, each by more than any stated margin, and it's otherwise too close to tell if one is within that margin. Signs are counted likewise. A percentage is null where the mean size is within the margin. Agreement between methods doesn't show that they're right.", "quantities": [{"quantity": "the barrier from the start, in eV", "methods_and_checks": [{"for": ["H that leaves", "a proton that strips its H"], "about": "Plane-wave PAW DFT, with waves that fade out about a cutoff of 510 eV and end at 561, the one k-point (¼, ¼, ¼) and 0.01 eV of Gaussian smearing. A learned potential proposed each route, and r²SCAN and HSE06 each relaxed its ends and its elastic band, unless a member's note says otherwise. The other hybrids are single points on HSE06's path, and the other functionals on r²SCAN's. Each member has its own lowest route, so the partner atoms can differ, as well as what the series changes. A route has a start and an end. Each is this route's own local minimum, with the reactants or the products side by side, and their lowest form can lie well under it. Against 10 measured activation energies of H₂'s reaction with dangling bonds and of the H's loss, with zero-point terms, HSE06 was 0.35 eV off on average (16% of their size). That missed our marks, but beat predicting no change between like cases. The others' mean misses were: HISS 0.36 eV (17%), r²SCAN 0.39 eV (18%). At the Si and Ge of a channel, its barriers counted from H₂ in the gas were on average 0.33 eV too low (21%), and its energies to free an H atom 0.48 eV too high (18%). Some of the measured barriers count from H₂ dissolved in the oxide, which could move that first error by 0.1 eV (6%) either way. Those are all in Si, SiGe, SiC or SiO₂, and no other material's, passivant's or step's energy was checked."}, {"for": ["H₂"], "about": "Plane-wave PAW DFT, with waves that fade out about a cutoff of 510 eV and end at 561, the one k-point (¼, ¼, ¼) and 0.01 eV of Gaussian smearing. A learned potential proposed each route, and r²SCAN and HSE06 each relaxed its ends and its elastic band, unless a member's note says otherwise. The other hybrids are single points on HSE06's path, and the other functionals on r²SCAN's. Each member has its own lowest route, so the partner atoms can differ, as well as what the series changes. A route has a start and an end. Each is this route's own local minimum, with the reactants or the products side by side, and their lowest form can lie well under it. A site alone was relaxed once from the clean stack's structure, with no search for lower forms. Against 10 measured activation energies of H₂'s reaction with dangling bonds and of the H's loss, with zero-point terms, HSE06 was 0.35 eV off on average (16% of their size). That missed our marks, but beat predicting no change between like cases. The others' mean misses were: HISS 0.36 eV (17%), r²SCAN 0.39 eV (18%). At the Si and Ge of a channel, its barriers counted from H₂ in the gas were on average 0.33 eV too low (21%), and its energies to free an H atom 0.48 eV too high (18%). Some of the measured barriers count from H₂ dissolved in the oxide, which could move that first error by 0.1 eV (6%) either way. Those are all in Si, SiGe, SiC or SiO₂, and no other material's, passivant's or step's energy was checked."}], "members": [{"member": "H that leaves", "note": "The step is H in the O vacancy → the vacancy + H on a nearby anion, in a cell of charge +1. In HSE06 and r²SCAN the program warned that an end may lie above its minimum, which would make the barrier from it too low. In HSE06 and r²SCAN the path dips at least 0.06 eV under its end on that side of the top, so the barrier from that dip is higher. The two paths differ in whether Zn49–O80, Zn42–O195, Zn49–Zn55, Zn49–O88 and Ga32–O135 change, so some of the functionals' spread may come from that.", "HSE06": 1.75, "HISS": 1.93, "r²SCAN": 1.69}, {"member": "H₂", "note": "The step is the O vacancy + H₂ → 2 H on its cations. In HSE06 the program warned that an end may lie above its minimum, which would make the barrier from it too low. In r²SCAN the path passes a well of at least 0.93 eV, so it is more than one step, and only one of its tops was climbed. The two paths differ in whether Ga32–O135, Zn49–Zn55, Zn49–O80, Ga35–H271 and Zn55–H271 change, so some of the functionals' spread may come from that.", "HSE06": 1.19, "HISS": 1.22, "r²SCAN": 1.07, "r²SCAN+rVV10": 1.08, "RPBE": 1.21}, {"member": "a proton that strips its H", "note": "The step is H in the O vacancy + H on a nearby anion → the vacancy + H₂, in a cell of charge +2. In HSE06 the program warned that an end may lie above its minimum, which would make the barrier from it too low. In HSE06 and r²SCAN an atom over 5 Å away moves by over 0.4 Å between the ends, so the energies may include a change in the stack itself. In r²SCAN the top is that of the reactants' approach, and O120–H272 breaks between later images, so no rates are given. In r²SCAN another route's start, with the reactants placed otherwise, lies 0.78 eV under this one's, so the barrier from there is that much higher. The two paths differ in whether Ga24–O132, Ga15–O203, Ga24–O110 and Ga34–O135 change, so some of the functionals' spread may come from that.", "HSE06": 0.1, "HISS": 0.07, "r²SCAN": 0.19}], "agreement": {"margin": 0.05, "all methods": {"on_each_member's_sign": {"agree": 3, "disagree": 0}, "on_each_pair's_order": {"agree": 3, "disagree": 0}}, "HISS against HSE06": {"on_each_member's_sign": {"agree": 3, "disagree": 0}, "on_each_pair's_order": {"agree": 3, "disagree": 0}, "mean_difference": 0.06, "mean_absolute_difference_as_percent_of_the_mean_size": 7.9, "mean_absolute_difference_in_changes_between_members_as_percent_of_their_mean_size": 12.7}, "r²SCAN against HSE06": {"on_each_member's_sign": {"agree": 3, "disagree": 0}, "on_each_pair's_order": {"agree": 3, "disagree": 0}, "mean_difference": -0.03, "mean_absolute_difference_as_percent_of_the_mean_size": 8.9, "mean_absolute_difference_in_changes_between_members_as_percent_of_their_mean_size": 12.7}}}, {"quantity": "the reverse barrier, in eV", "methods_and_checks": [{"for": ["H that leaves", "a proton that strips its H"], "about": "Plane-wave PAW DFT, with waves that fade out about a cutoff of 510 eV and end at 561, the one k-point (¼, ¼, ¼) and 0.01 eV of Gaussian smearing. A learned potential proposed each route, and r²SCAN and HSE06 each relaxed its ends and its elastic band, unless a member's note says otherwise. The other hybrids are single points on HSE06's path, and the other functionals on r²SCAN's. Each member has its own lowest route, so the partner atoms can differ, as well as what the series changes. A route has a start and an end. Each is this route's own local minimum, with the reactants or the products side by side, and their lowest form can lie well under it. Against 10 measured activation energies of H₂'s reaction with dangling bonds and of the H's loss, with zero-point terms, HSE06 was 0.35 eV off on average (16% of their size). That missed our marks, but beat predicting no change between like cases. The others' mean misses were: HISS 0.36 eV (17%), r²SCAN 0.39 eV (18%). At the Si and Ge of a channel, its barriers counted from H₂ in the gas were on average 0.33 eV too low (21%), and its energies to free an H atom 0.48 eV too high (18%). Some of the measured barriers count from H₂ dissolved in the oxide, which could move that first error by 0.1 eV (6%) either way. Those are all in Si, SiGe, SiC or SiO₂, and no other material's, passivant's or step's energy was checked."}, {"for": ["H₂"], "about": "Plane-wave PAW DFT, with waves that fade out about a cutoff of 510 eV and end at 561, the one k-point (¼, ¼, ¼) and 0.01 eV of Gaussian smearing. A learned potential proposed each route, and r²SCAN and HSE06 each relaxed its ends and its elastic band, unless a member's note says otherwise. The other hybrids are single points on HSE06's path, and the other functionals on r²SCAN's. Each member has its own lowest route, so the partner atoms can differ, as well as what the series changes. A route has a start and an end. Each is this route's own local minimum, with the reactants or the products side by side, and their lowest form can lie well under it. A site alone was relaxed once from the clean stack's structure, with no search for lower forms. Against 10 measured activation energies of H₂'s reaction with dangling bonds and of the H's loss, with zero-point terms, HSE06 was 0.35 eV off on average (16% of their size). That missed our marks, but beat predicting no change between like cases. The others' mean misses were: HISS 0.36 eV (17%), r²SCAN 0.39 eV (18%). At the Si and Ge of a channel, its barriers counted from H₂ in the gas were on average 0.33 eV too low (21%), and its energies to free an H atom 0.48 eV too high (18%). Some of the measured barriers count from H₂ dissolved in the oxide, which could move that first error by 0.1 eV (6%) either way. Those are all in Si, SiGe, SiC or SiO₂, and no other material's, passivant's or step's energy was checked."}], "members": [{"member": "H that leaves", "note": "The step is H in the O vacancy → the vacancy + H on a nearby anion, in a cell of charge +1. In HSE06 and r²SCAN the program warned that an end may lie above its minimum, which would make the barrier from it too low. In HSE06 and r²SCAN the path dips at least 0.06 eV under its end on that side of the top, so the barrier from that dip is higher. The two paths differ in whether Zn49–O80, Zn42–O195, Zn49–Zn55, Zn49–O88 and Ga32–O135 change, so some of the functionals' spread may come from that.", "HSE06": 1.59, "HISS": 1.63, "r²SCAN": 1.46}, {"member": "H₂", "note": "The step is the O vacancy + H₂ → 2 H on its cations. In HSE06 the program warned that an end may lie above its minimum, which would make the barrier from it too low. In r²SCAN the path passes a well of at least 0.93 eV, so it is more than one step, and only one of its tops was climbed. The two paths differ in whether Ga32–O135, Zn49–Zn55, Zn49–O80, Ga35–H271 and Zn55–H271 change, so some of the functionals' spread may come from that.", "HSE06": 1.3, "HISS": 1.45, "r²SCAN": 1.19, "r²SCAN+rVV10": 1.2, "RPBE": 1.14}, {"member": "a proton that strips its H", "note": "The step is H in the O vacancy + H on a nearby anion → the vacancy + H₂, in a cell of charge +2. In HSE06 the program warned that an end may lie above its minimum, which would make the barrier from it too low. In HSE06 and r²SCAN an atom over 5 Å away moves by over 0.4 Å between the ends, so the energies may include a change in the stack itself. In r²SCAN the top is that of the reactants' approach, and O120–H272 breaks between later images, so no rates are given. In r²SCAN another route's start, with the reactants placed otherwise, lies 0.78 eV under this one's, so the barrier from there is that much higher. The two paths differ in whether Ga24–O132, Ga15–O203, Ga24–O110 and Ga34–O135 change, so some of the functionals' spread may come from that.", "HSE06": 0.8, "HISS": 0.98, "r²SCAN": 0.87}], "agreement": {"margin": 0.05, "all methods": {"on_each_member's_sign": {"agree": 3, "disagree": 0}, "on_each_pair's_order": {"agree": 3, "disagree": 0}}, "HISS against HSE06": {"on_each_member's_sign": {"agree": 3, "disagree": 0}, "on_each_pair's_order": {"agree": 3, "disagree": 0}, "mean_difference": 0.123, "mean_absolute_difference_as_percent_of_the_mean_size": 10.0, "mean_absolute_difference_in_changes_between_members_as_percent_of_their_mean_size": 17.7}, "r²SCAN against HSE06": {"on_each_member's_sign": {"agree": 3, "disagree": 0}, "on_each_pair's_order": {"agree": 3, "disagree": 0}, "mean_difference": -0.0567, "mean_absolute_difference_as_percent_of_the_mean_size": 8.4, "mean_absolute_difference_in_changes_between_members_as_percent_of_their_mean_size": 25.3}}}, {"quantity": "the reaction energy, in eV", "methods_and_checks": [{"for": ["H that leaves", "a proton that strips its H"], "about": "Plane-wave PAW DFT, with waves that fade out about a cutoff of 510 eV and end at 561, the one k-point (¼, ¼, ¼) and 0.01 eV of Gaussian smearing. A learned potential proposed each route, and r²SCAN and HSE06 each relaxed its ends and its elastic band, unless a member's note says otherwise. The other hybrids are single points on HSE06's path, and the other functionals on r²SCAN's. Each member has its own lowest route, so the partner atoms can differ, as well as what the series changes. A route has a start and an end. Each is this route's own local minimum, with the reactants or the products side by side, and their lowest form can lie well under it. Against 10 measured activation energies of H₂'s reaction with dangling bonds and of the H's loss, with zero-point terms, HSE06 was 0.35 eV off on average (16% of their size). That missed our marks, but beat predicting no change between like cases. The others' mean misses were: HISS 0.36 eV (17%), r²SCAN 0.39 eV (18%). At the Si and Ge of a channel, its barriers counted from H₂ in the gas were on average 0.33 eV too low (21%), and its energies to free an H atom 0.48 eV too high (18%). Some of the measured barriers count from H₂ dissolved in the oxide, which could move that first error by 0.1 eV (6%) either way. Those are all in Si, SiGe, SiC or SiO₂, and no other material's, passivant's or step's energy was checked."}, {"for": ["H₂"], "about": "Plane-wave PAW DFT, with waves that fade out about a cutoff of 510 eV and end at 561, the one k-point (¼, ¼, ¼) and 0.01 eV of Gaussian smearing. A learned potential proposed each route, and r²SCAN and HSE06 each relaxed its ends and its elastic band, unless a member's note says otherwise. The other hybrids are single points on HSE06's path, and the other functionals on r²SCAN's. Each member has its own lowest route, so the partner atoms can differ, as well as what the series changes. A route has a start and an end. Each is this route's own local minimum, with the reactants or the products side by side, and their lowest form can lie well under it. A site alone was relaxed once from the clean stack's structure, with no search for lower forms. Against 10 measured activation energies of H₂'s reaction with dangling bonds and of the H's loss, with zero-point terms, HSE06 was 0.35 eV off on average (16% of their size). That missed our marks, but beat predicting no change between like cases. The others' mean misses were: HISS 0.36 eV (17%), r²SCAN 0.39 eV (18%). At the Si and Ge of a channel, its barriers counted from H₂ in the gas were on average 0.33 eV too low (21%), and its energies to free an H atom 0.48 eV too high (18%). Some of the measured barriers count from H₂ dissolved in the oxide, which could move that first error by 0.1 eV (6%) either way. Those are all in Si, SiGe, SiC or SiO₂, and no other material's, passivant's or step's energy was checked."}], "members": [{"member": "H that leaves", "note": "The step is H in the O vacancy → the vacancy + H on a nearby anion, in a cell of charge +1. In HSE06 and r²SCAN the program warned that an end may lie above its minimum, which would make the barrier from it too low. In HSE06 and r²SCAN the path dips at least 0.06 eV under its end on that side of the top, so the barrier from that dip is higher. The two paths differ in whether Zn49–O80, Zn42–O195, Zn49–Zn55, Zn49–O88 and Ga32–O135 change, so some of the functionals' spread may come from that.", "HSE06": 0.16, "HISS": 0.31, "r²SCAN": 0.23}, {"member": "H₂", "note": "The step is the O vacancy + H₂ → 2 H on its cations. In HSE06 the program warned that an end may lie above its minimum, which would make the barrier from it too low. In r²SCAN the path passes a well of at least 0.93 eV, so it is more than one step, and only one of its tops was climbed. The two paths differ in whether Ga32–O135, Zn49–Zn55, Zn49–O80, Ga35–H271 and Zn55–H271 change, so some of the functionals' spread may come from that.", "HSE06": -0.11, "HISS": -0.23, "r²SCAN": -0.12, "r²SCAN+rVV10": -0.12, "RPBE": 0.07}, {"member": "a proton that strips its H", "note": "The step is H in the O vacancy + H on a nearby anion → the vacancy + H₂, in a cell of charge +2. In HSE06 the program warned that an end may lie above its minimum, which would make the barrier from it too low. In HSE06 and r²SCAN an atom over 5 Å away moves by over 0.4 Å between the ends, so the energies may include a change in the stack itself. In r²SCAN the top is that of the reactants' approach, and O120–H272 breaks between later images, so no rates are given. In r²SCAN another route's start, with the reactants placed otherwise, lies 0.78 eV under this one's, so the barrier from there is that much higher. The two paths differ in whether Ga24–O132, Ga15–O203, Ga24–O110 and Ga34–O135 change, so some of the functionals' spread may come from that.", "HSE06": -0.7, "HISS": -0.9, "r²SCAN": -0.68}], "agreement": {"margin": 0.05, "all methods": {"on_each_member's_sign": {"agree": 2, "disagree": 1}, "on_each_pair's_order": {"agree": 3, "disagree": 0}}, "HISS against HSE06": {"on_each_member's_sign": {"agree": 3, "disagree": 0}, "on_each_pair's_order": {"agree": 3, "disagree": 0}, "mean_difference": -0.0567, "mean_absolute_difference_as_percent_of_the_mean_size": 48.5, "mean_absolute_difference_in_changes_between_members_as_percent_of_their_mean_size": 40.7}, "r²SCAN against HSE06": {"on_each_member's_sign": {"agree": 3, "disagree": 0}, "on_each_pair's_order": {"agree": 3, "disagree": 0}, "mean_difference": 0.0267, "mean_absolute_difference_as_percent_of_the_mean_size": 10.3, "mean_absolute_difference_in_changes_between_members_as_percent_of_their_mean_size": 9.3}}}]}